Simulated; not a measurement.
{"formula": "RbCoMnCl6", "space_group": "P1", "property": "altermagnetism and spin splitting", "method": {"name": "r²SCAN+U+rVV10 (U = 2.3 eV on Co and 1.7 eV on Mn)", "program": "dft", "known_error": "Its classing of a given order agreed with a second analysis for all 137 antiferromagnets in our tests, so it is as sure as the calculated order and structure."}, "notes": ["These values belong to the calculated collinear order, which may well not be the real one, and another order would have others.", "The remaining notes are on the crystal's structure and ground state.", "In our tests on five chlorides and bromides, the gap in r²SCAN with a U was up to 1.5 eV too narrow.", "r²SCAN+U+rVV10 can choose the wrong magnetic order, or give one to a crystal that really has none."], "caution": "The crystal's structure or ground state is in some doubt; see the notes after the results.", "structure": {"cell": {"a": 6.189, "b": 6.175, "c": 7.291, "alpha": 91.13, "beta": 88.47, "gamma": 62.84}, "sites": [["Rb", "1a", 0, 0, 0], ["Co", "1a", 0.3338, 0.3255, 0.5023], ["Mn", "1a", 0.676, 0.6736, 0.4989], ["Cl", "1a", 0.0089, 0.3805, 0.7062], ["Cl", "1a", 0.3745, 1.0098, 0.2948], ["Cl", "1a", 0.3819, 0.6457, 0.6855], ["Cl", "1a", 0.6443, 0.3811, 0.3135], ["Cl", "1a", 0.6467, 1.0044, 0.6777], ["Cl", "1a", 1.0043, 0.6396, 0.3192]], "relaxed_in": "r²SCAN+U+rVV10 (U = 2.3 eV on Co and 1.7 eV on Mn)", "starting_structure": "a calculated one from the Alexandria database"}, "values": {"is_altermagnet": false, "largest_spin_moment_within_a_sphere_μB": 3.8}, "ground_state": {"method": "r²SCAN+U+rVV10", "program": "dft", "energy_above_hull_meV_per_atom": 55, "magnetic_order": "antiferromagnetic"}, "notes_on_the_results": {"notes": ["In the calculated order, spins are opposed in all of the Co–Mn pairs at 3.59 Å and in half at 3.64 Å. The real crystal's pattern can be another.", "It isn't an altermagnet, since a translation takes one spin's atoms to the other's, which makes the two spins' bands the same at every k-point. None of the orders that were searched is one.", "The remaining notes are on the crystal's structure and ground state.", "The crystal's relaxation moved far from the starting structure.", "The crystal's structure is within 0.1 Å of space group C2."]}}